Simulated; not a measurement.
{"formula": "Mg8Co", "space_group": "I4/mmm", "property": "magnetic ground state among collinear orders", "method": {"name": "r²SCAN", "program": "dft", "known_error": "On metals of V to Ni other than oxides and halides in our tests, it told rightly whether a magnet has a net moment or is an antiferromagnet in 82 of 96, made strong magnets' net moments 14% too large on average, and gave moments to 13 of 22 that have no magnetic order. Its competing phases and elements may have used any of our builds. Put on one zero, their energies agreed within 0.13 meV per atom in nine of ten, but about one magnetic run in fifty ended in another state."}, "notes": ["The moments are spins alone, and a site's is that within a sphere whose radius is about 0.4 of its atom's shortest bond.", "r²SCAN puts the magnetic metals Cr, Fe and Co too low in energy beside many of their compounds, so one that has been made can seem unstable, most of all where that element is among its competing phases.", "Plain r²SCAN's moments in the antiferromagnetic metals that we tested were about right where the measured ones are large, but 1 to 2 μB too high where those are about 2 μB or less. Plain r²SCAN also gives moments, small or large, to many metals that have no magnetic order."], "caution": "Some of these results are doubtful; see the notes after them.", "values": {"magnetic_order": "antiferromagnetic", "kind_of_order_is_decided_in_this_method": true, "net_moment_μB_per_formula_unit": 0.0, "site_moments_μB": {"Co": [1.63, -1.63]}, "list_of_orders": [{"order": "the ground state's order (spins opposed in none of the Co–Co pairs at 3.43 Å and all at 7.53 Å)", "energy_meV_per_magnetic_atom": -24}, {"order": "spins opposed in all of the Co–Co pairs at 3.43 Å and half at 7.53 Å", "energy_meV_per_magnetic_atom": -18.5}, {"order": "spins opposed in none of the Co–Co pairs at 3.43 Å and half at 7.53 Å", "energy_meV_per_magnetic_atom": -11.8}, {"order": "parallel spins", "energy_meV_per_magnetic_atom": 0}]}, "structure": {"cell": {"a": 10.344, "c": 3.453}, "sites": [["Mg", "8h", 0.3513, 0.3513, 0], ["Mg", "8i", 0.3318, 0, 0], ["Co", "2a", 0, 0, 0]], "relaxed_in": "r²SCAN", "starting_structure": "a calculated one from the Alexandria database"}, "ground_state": {"method": "r²SCAN", "program": "dft", "energy_above_hull_meV_per_atom": 89}, "notes_on_the_results": {"notes": ["By their coarse meshes of k-points, the list's energies can be several meV off.", "Spins are parallel out to 6.91 Å, and opposed in all of the Co–Co pairs at 7.52 Å and in all at 8.96 Å. The spins form alternating (100) layers, 5.2 Å apart.", "This is the lowest state found from seven collinear starts. The list's distances and energies, per Co, are from rougher runs with fewer k-points, on the structure relaxed from parallel spins. With the two compared states relaxed and with the full k-points, this state lies 7.7 meV per Co below parallel spins. The list leaves out further states, from +8.2 up."]}}